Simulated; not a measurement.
{"formula": "SrLaY2Ru", "space_group": "P4/mmm", "property": "electric field gradients and quadrupole couplings", "method": {"name": "r²SCAN", "program": "dft", "known_error": "In our tests on 74 crystals, 83 quadrupole couplings of various elements lay typically 10% from the measured ones, and within 25% four times in five, though small ones can be far off."}, "notes": ["The gradients are for atoms at rest. Vzz is the tensor's principal value of largest size. A coupling is the size of eQVzz/h, for the isotope's tabulated quadrupole moment Q (Stone, IAEA, INDC(NDS)-0833, 2021)."], "caution": "Some of these results are doubtful; see the notes after them.", "structure": {"cell": {"a": 5.574, "c": 5.578}, "sites": [["Sr", "1a", 0, 0, 0], ["La", "1c", 0.5, 0.5, 0], ["Y", "2e", 0, 0.5, 0.5], ["Ru", "1d", 0.5, 0.5, 0.5]], "relaxed_in": "r²SCAN", "starting_structure": "a calculated one from the Alexandria database"}, "values": {"sites": {"Sr": {"Vzz_1e21_V_per_m2": -0.7, "asymmetry": 0.0, "isotope": "87Sr", "quadrupole_coupling_size_MHz": 5.13, "highest_NQR_line_MHz": 0.856}, "La": {"Vzz_1e21_V_per_m2": -2.85, "asymmetry": 0.0, "Vzz_axis": "along c (towards a neighbouring Ru)", "isotope": "139La", "quadrupole_coupling_size_MHz": 14.2, "highest_NQR_line_MHz": 3.04}, "Y": {"Vzz_1e21_V_per_m2": -11.6, "asymmetry": 0.08}, "Ru": {"Vzz_1e21_V_per_m2": 1.71, "asymmetry": 0.0, "isotope": "101Ru", "quadrupole_coupling_size_MHz": 19.0, "highest_NQR_line_MHz": 5.69}}}, "ground_state": {"method": "r²SCAN", "program": "dft", "energy_above_hull_meV_per_atom": 88, "magnetic_order": "none"}, "notes_on_the_results": {"notes": ["At Sr, Y and Ru, a coarser mesh of k-points may change the gradient by up to a quarter, or by 0.04 × 10²¹ V/m² where it is small."]}, "run_times": {"this_property": ["r²SCAN single point with electric field gradients, 2 runs (5 atoms): 20 s (2,304 k-points) and 25 s (1,024 k-points) on 4 vCPUs."]}}